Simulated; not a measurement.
{"material": "K₀.₅Na₀.₅TaO₃/BiGa₀.₅Sc₀.₅O₃ on SrTiO₃(001)", "family": "junctions of perovskite oxides", "design": {"substrate": "SrTiO3", "face": "001", "first": "K0.5Na0.5TaO3", "second": "BiGa0.5Sc0.5O3"}, "junction": "K₀.₅Na₀.₅TaO₃/BiGa₀.₅Sc₀.₅O₃ on SrTiO₃(001)", "structure": "perovskite", "substrate": "SrTiO₃", "face": "(001)", "method": {"program": "dft", "version": "0.2.0 for most permittivities and relaxations of superlattices", "settings": "PAW at 520 eV. Each layer is relaxed in r²SCAN as a strained bulk crystal. Its band edges are those of a dielectric-dependent hybrid, which is PBE0 with its share of exact exchange set once to the inverse of the layer's electronic permittivity in r²SCAN. r²SCAN adds the shifts from a finer k-mesh and from spin–orbit coupling. The potentials at the atoms of an r²SCAN superlattice line up the two layers, whose middles are held while the interfaces relax, and the barriers are the mean of its two interfaces'."}, "check_against_measurements": {"summary": "The barrier for holes was compared with five measured junctions (Schafranek et al., 2011; Treske et al., 2015; Baniecki et al., 2017; Kim et al., 2019; Hoffmann et al., 2026), which are too few for a verdict. Two of the five are photoemission values that their authors think 0.3 and 0.4 eV too small, and two more junctions were left out since laboratories disagree. Its mean error was 0.58 eV in a value, more than the measured values' mean size of 0.34 eV, and 0.43 eV in a change between two junctions, which beats predicting no change (0.73 eV) only through one of the five. Two barriers calculated as 1.1 eV were measured as 0.16 and 0.30 eV, and one calculated as −0.54 eV as 0.15 eV. HSE06, which hadn't been chosen beforehand, did better on the same five, with 0.37 eV in a value and 0.16 eV in a change. The barrier for electrons did worse than predicting no change, with a mean error of 1.2 eV on six junctions, whose values were derived from valence offsets and gaps, or from tunnelling fits that their authors call underestimates (Kim et al., 2017 and 2019; Cho et al., 2021). Alloys and the gaps are unchecked.", "properties": {"barrier for holes": {"bar": "missed, with too few cases, an error in a change of 0.43 eV, against a bar of 0.35 and 0.73 for predicting no change, and an error in a value of 0.58 eV, against a bar of 0.17", "least_change_taken_as_resolved": "0.75 eV"}}, "failed": {"barrier for electrons": "an error in a change of 0.83 eV, against a bar of 0.13 and 0.27 for predicting no change"}}, "warnings": "An alloy is one small ordered cell, the interfaces are undoped, and the atoms don't vibrate. Whether a layer could be grown, or would relax its strain, separate or take another structure, is untested. Each bulk layer keeps a centre of inversion, so a ferroelectric is calculated unpolarised. The superlattice's free planes can polarise. In five junctions with a titanate, barring their moves in the plane changed the r²SCAN line-up by up to 0.05 eV. Relaxed in the DFT code's r²SCAN, eleven alloys' lattice constants lay from 0.1% below to 0.8% above the interpolated ones, so an alloy's strains can be out by that much. Two B cations in equal amounts are in rock-salt order, whose gap may be far from a random alloy's. The layers share an AO plane at one interface and a BO₂ plane at the other, and the barriers are the mean of the two. Those planes leave no charge even where the cations' valences differ, so any electron gas is left out.", "definitions": "The barrier for electrons is the second layer's conduction edge less the first's, and that for holes is the first's valence edge less the second's. Of the four methods, the last is the result, and the only one that the check against measurements speaks of. The substrate only sets the lattice in the plane. Strain is positive under tension, against a lattice that in an alloy is interpolated linearly between calculated ones.", "barriers_from_the_first_layer_into_the_second_eV": {"r²SCAN": {"electrons": 1.045, "holes": -0.584}, "HSE06": {"electrons": 0.925, "holes": -0.784}, "dielectric-dependent hybrid": {"electrons": 0.792, "holes": -0.965}, "that hybrid with spin–orbit coupling": {"electrons": 0.296, "holes": -0.942}}, "calculated_alignment": "staggered (type II)", "layers": [{"material": "K₀.₅Na₀.₅TaO₃", "is_an_ordered_model_of_an_alloy": true, "strains_along_the_cell_vectors_in_the_plane_percent": [-0.77, -0.77], "principal_strains_in_the_plane_percent": [-0.77, -0.77], "strain_along_the_growth_percent": 1.34, "mean_bonds_A": {"Ta–O": 1.974}, "mean_B_O_B_angles_degrees": {"in the plane": 168.3, "across the plane": 180.0}, "electronic_permittivity_r2scan": 4.78, "share_of_exact_exchange": 0.209, "orbitals_of_the_edges_r2scan": {"valence": {"O 2p": 0.999}, "conduction": {"O 2p": 0.012, "Ta 5d": 0.988}}, "gap_eV": {"r²SCAN": 2.805, "HSE06": 3.76, "dielectric-dependent hybrid": 4.149, "that hybrid with spin–orbit coupling": 4.009}, "structure_before_relaxing_A": {"symbols": ["O", "O", "O", "O", "O", "O", "O", "O", "O", "O", "O", "O", "Ta", "Ta", "Ta", "Ta", "K", "Na", "K", "Na"], "cell": [[5.524, 0.0, 0.0], [0.0, 5.524, 0.0], [0.0, 0.0, 7.909714]], "positions": [[1.2429, 1.5191, -0.197741], [4.0049, 1.2429, 0.197741], [1.5191, 4.2811, -0.197741], [4.2811, 4.0049, 0.197741], [0.276203, 0.0, 1.977429], [2.485797, 2.762, 1.977429], [1.5191, 1.2429, 4.152598], [4.2811, 1.5191, 3.757116], [1.2429, 4.0049, 4.152598], [4.0049, 4.2811, 3.757116], [-0.276203, 0.0, 5.932286], [3.038203, 2.762, 5.932286], [0.0, 0.0, 0.0], [2.762, 2.762, 0.0], [0.0, 0.0, 3.954857], [2.762, 2.762, 3.954857], [2.762, 0.0, 1.977429], [0.0, 2.762, 1.977429], [2.762, 0.0, 5.932286], [0.0, 2.762, 5.932286]]}, "structure_after_relaxing_A": {"symbols": ["O", "O", "O", "O", "O", "O", "O", "O", "O", "O", "O", "O", "Ta", "Ta", "Ta", "Ta", "K", "Na", "K", "Na"], "cell": [[5.524, 0.0, 0.0], [0.0, 5.524, 0.0], [0.0, -4e-05, 7.978553]], "positions": [[1.226007, 1.535953, 7.9787], [4.015701, 1.253702, -0.0001], [1.508299, 4.270257, 7.978653], [4.297993, 3.988006, -0.000147], [-0.000165, -1e-05, 1.994638], [2.762197, 2.76199, 1.994638], [1.508299, 1.253682, 3.989176], [4.297993, 1.535973, 3.989424], [1.226007, 3.987986, 3.989129], [4.015701, 4.270278, 3.989376], [5.524165, -3e-05, 5.983914], [2.761803, 2.76197, 5.983914], [0.0, 0.0, -0.0], [2.762, 2.762, -0.0], [0.0, -2e-05, 3.989276], [2.762, 2.76198, 3.989276], [2.761964, -1e-05, 1.994638], [-5e-05, 2.76199, 1.994638], [2.762036, -3e-05, 5.983914], [5e-05, 2.76197, 5.983914]]}}, {"material": "BiGa₀.₅Sc₀.₅O₃", "is_an_ordered_model_of_an_alloy": true, "strains_along_the_cell_vectors_in_the_plane_percent": [-1.2, -1.2], "principal_strains_in_the_plane_percent": [-1.2, -1.2], "strain_along_the_growth_percent": 0.98, "mean_bonds_A": {"Ga–O": 1.994, "Sc–O": 2.098}, "mean_B_O_B_angles_degrees": {"in the plane": 147.7, "across the plane": 149.0}, "electronic_permittivity_r2scan": 6.18, "share_of_exact_exchange": 0.162, "orbitals_of_the_edges_r2scan": {"valence": {"O 2s": 0.007, "O 2p": 0.812, "Sc 3d": 0.01, "Bi 6s": 0.156}, "conduction": {"O 2s": 0.155, "O 2p": 0.146, "Sc 4s": 0.008, "Sc 3d": 0.106, "Bi 6p": 0.577}}, "gap_eV": {"r²SCAN": 3.266, "HSE06": 3.902, "dielectric-dependent hybrid": 3.977, "that hybrid with spin–orbit coupling": 3.363}, "structure_before_relaxing_A": {"symbols": ["O", "O", "O", "O", "O", "O", "O", "O", "O", "O", "O", "O", "Ga", "Sc", "Sc", "Ga", "Bi", "Bi", "Bi", "Bi"], "cell": [[5.524, 0.0, 0.0], [0.0, 5.524, 0.0], [0.0, 0.0, 7.964403]], "positions": [[1.2429, 1.5191, -0.199107], [4.0049, 1.2429, 0.199107], [1.5191, 4.2811, -0.199107], [4.2811, 4.0049, 0.199107], [0.276205, 0.0, 1.991101], [2.485795, 2.762, 1.991101], [1.2429, 1.5191, 4.181308], [4.0049, 1.2429, 3.783095], [1.5191, 4.2811, 4.181308], [4.2811, 4.0049, 3.783095], [-0.276205, 0.0, 5.973302], [3.038205, 2.762, 5.973302], [0.0, 0.0, 0.0], [2.762, 2.762, 0.0], [0.0, 0.0, 3.982202], [2.762, 2.762, 3.982202], [2.762, 0.0, 1.991101], [0.0, 2.762, 1.991101], [2.762, 0.0, 5.973302], [0.0, 2.762, 5.973302]]}, "structure_after_relaxing_A": {"symbols": ["O", "O", "O", "O", "O", "O", "O", "O", "O", "O", "O", "O", "Ga", "Sc", "Sc", "Ga", "Bi", "Bi", "Bi", "Bi"], "cell": [[5.524, 0.0, 0.0], [0.0, 5.524, 0.0], [0.005418, 0.0, 7.984644]], "positions": [[1.024531, 1.644483, 7.632798], [3.909327, 1.078489, 0.418781], [1.620091, 4.445511, 7.565863], [4.504887, 3.879517, 0.351845], [0.5406, 0.125727, 1.951827], [2.224109, 2.887727, 2.040495], [1.150036, 1.683511, 4.411103], [3.783822, 1.117517, 3.640476], [1.745596, 4.406483, 4.344167], [4.379382, 3.840489, 3.573541], [4.988818, -0.125727, 6.032817], [3.305309, 2.636273, 5.944149], [-0.0, 0.0, -0.0], [2.762, 2.762, -0.0], [0.002709, 0.0, 3.992322], [2.764709, 2.762, 3.992322], [2.805876, -0.214158, 2.038442], [-0.041167, 2.547842, 1.95388], [2.723542, 0.214158, 5.946202], [0.046586, 2.976158, 6.030763]]}}], "superlattice": {"thicknesses_A": {"BiGa₀.₅Sc₀.₅O₃": 22.0, "K₀.₅Na₀.₅TaO₃": 25.9}, "atoms_held": [1, 3, 6, 8, 11, 14, 17, 20, 23, 26, 29, 31, 34, 36, 39, 42, 45, 48, 51, 53, 56, 59, 63, 66, 70, 73, 76, 79, 82, 85, 89, 92, 95, 98, 102, 105, 108, 111, 115, 118], "structure_before_relaxing_A": {"symbols": ["O", "O", "O", "O", "O", "O", "O", "O", "O", "O", "O", "O", "O", "O", "O", "O", "O", "O", "O", "O", "O", "O", "O", "O", "O", "O", "O", "O", "O", "O", "O", "O", "O", "Ga", "Ga", "Ga", "Sc", "Sc", "Sc", "Sc", "Sc", "Ga", "Ga", "Ga", "Bi", "Bi", "Bi", "Bi", "Bi", "Bi", "Bi", "Bi", "Bi", "Bi", "Bi", "O", "O", "O", "O", "O", "O", "O", "O", "O", "O", "O", "O", "O", "O", "O", "O", "O", "O", "O", "O", "O", "O", "O", "O", "O", "O", "O", "O", "O", "O", "O", "O", "O", "O", "O", "O", "O", "O", "O", "Ta", "Ta", "Ta", "Ta", "Ta", "Ta", "Ta", "Ta", "Ta", "Ta", "Ta", "Ta", "Ta", "K", "K", "K", "Na", "Na", "Na", "K", "K", "K", "K", "Na", "Na", "Na"], "cell": [[5.524, 0.0, 0.0], [0.0, 5.524, 0.0], [0.0149, -0.00013, 47.888068]], "positions": [[1.034012, 1.644353, 47.536222], [1.024531, 1.644483, 7.632798], [1.029949, 1.644483, 15.617442], [3.914745, 1.078489, 8.403425], [3.920163, 1.078489, 16.388069], [1.629572, 4.445381, 47.469287], [1.620091, 4.445511, 7.565863], [1.625509, 4.445511, 15.550507], [4.510305, 3.879517, 8.336489], [4.515723, 3.879517, 16.321133], [0.5406, 0.125727, 1.951827], [0.546018, 0.125727, 9.936471], [0.551436, 0.125727, 17.921115], [2.224109, 2.887727, 2.040495], [2.229527, 2.887727, 10.025139], [2.234945, 2.887727, 18.009783], [1.150036, 1.683511, 4.411103], [1.155454, 1.683511, 12.395747], [1.160872, 1.683511, 20.380391], [3.783822, 1.117517, 3.640476], [3.78924, 1.117517, 11.62512], [3.794658, 1.117517, 19.609764], [1.745596, 4.406483, 4.344167], [1.751014, 4.406483, 12.328811], [1.756432, 4.406483, 20.313455], [4.379382, 3.840489, 3.573541], [4.3848, 3.840489, 11.558185], [4.390218, 3.840489, 19.542829], [4.988818, 5.398273, 6.032817], [4.994236, 5.398273, 14.017461], [3.305309, 2.636273, 5.944149], [3.310727, 2.636273, 13.928793], [3.316145, 2.636273, 21.913437], [-0.0, 0.0, 0.0], [0.005418, 0.0, 7.984644], [0.010836, 0.0, 15.969288], [2.767418, 2.762, 7.984644], [2.772836, 2.762, 15.969288], [0.002709, 0.0, 3.992322], [0.008127, 0.0, 11.976966], [0.013545, 0.0, 19.96161], [2.764709, 2.762, 3.992322], [2.770127, 2.762, 11.976966], [2.775545, 2.762, 19.96161], [2.805876, 5.309842, 2.038442], [2.811294, 5.309842, 10.023086], [2.816712, 5.309842, 18.00773], [5.482833, 2.547842, 1.95388], [5.488251, 2.547842, 9.938524], [5.493669, 2.547842, 17.923168], [2.723542, 0.214158, 5.946202], [2.72896, 0.214158, 13.930846], [0.046586, 2.976158, 6.030763], [0.052004, 2.976158, 14.015407], [0.057422, 2.976158, 22.000051], [1.240907, 1.535983, 23.952557], [1.240907, 1.535943, 31.93111], [1.240906, 1.535903, 39.909663], [4.030601, 1.253692, 23.95231], [4.030601, 1.253652, 31.930863], [4.030601, 1.253612, 39.909416], [4.030601, 1.253572, 47.887969], [1.523199, 4.270287, 23.95251], [1.523199, 4.270247, 31.931063], [1.523199, 4.270207, 39.909616], [4.312892, 3.987996, 23.952263], [4.312892, 3.987956, 31.930816], [4.312892, 3.987916, 39.909369], [4.312892, 3.987876, 47.887922], [0.014735, -2e-05, 25.947048], [0.014735, -6e-05, 33.925601], [0.014735, -0.0001, 41.904154], [2.777096, 2.76198, 25.947048], [2.777096, 2.76194, 33.925601], [2.777096, 2.7619, 41.904154], [1.523198, 1.253672, 27.941586], [1.523198, 1.253632, 35.920139], [1.523198, 1.253592, 43.898692], [4.312892, 1.535963, 27.941834], [4.312892, 1.535923, 35.920387], [4.312892, 1.535883, 43.89894], [1.240906, 3.987976, 27.941539], [1.240907, 3.987936, 35.920092], [1.240907, 3.987896, 43.898645], [4.030601, 4.270268, 27.941786], [4.030601, 4.270228, 35.920339], [4.030601, 4.270188, 43.898892], [0.015064, 0.0, 21.957771], [0.015064, -4e-05, 29.936324], [0.015064, -8e-05, 37.914877], [0.015064, -0.00012, 45.89343], [2.776702, 2.76196, 29.936324], [2.776702, 2.76192, 37.914877], [2.776702, 2.76188, 45.89343], [0.0149, -1e-05, 23.95241], [0.0149, -5e-05, 31.930963], [0.0149, -9e-05, 39.909516], [2.7769, 2.76199, 23.95241], [2.7769, 2.76195, 31.930963], [2.7769, 2.76191, 39.909516], [2.762, 2.762, 0.0], [0.0149, -3e-05, 27.941686], [0.0149, -7e-05, 35.920239], [0.0149, -0.00011, 43.898792], [2.7769, 2.76197, 27.941686], [2.7769, 2.76193, 35.920239], [2.7769, 2.76189, 43.898792], [2.776863, -2e-05, 25.947048], [2.776863, -6e-05, 33.925601], [2.776863, -0.0001, 41.904154], [0.01485, 2.76198, 25.947048], [0.01485, 2.76194, 33.925601], [0.01485, 2.7619, 41.904154], [2.776935, 0.0, 21.957771], [2.776935, -4e-05, 29.936324], [2.776935, -8e-05, 37.914877], [2.776935, -0.00012, 45.89343], [0.01495, 2.76196, 29.936324], [0.01495, 2.76192, 37.914877], [0.01495, 2.76188, 45.89343]]}, "structure_after_relaxing_A": {"symbols": ["O", "O", "O", "O", "O", "O", "O", "O", "O", "O", "O", "O", "O", "O", "O", "O", "O", "O", "O", "O", "O", "O", "O", "O", "O", "O", "O", "O", "O", "O", "O", "O", "O", "Ga", "Ga", "Ga", "Sc", "Sc", "Sc", "Sc", "Sc", "Ga", "Ga", "Ga", "Bi", "Bi", "Bi", "Bi", "Bi", "Bi", "Bi", "Bi", "Bi", "Bi", "Bi", "O", "O", "O", "O", "O", "O", "O", "O", "O", "O", "O", "O", "O", "O", "O", "O", "O", "O", "O", "O", "O", "O", "O", "O", "O", "O", "O", "O", "O", "O", "O", "O", "O", "O", "O", "O", "O", "O", "O", "Ta", "Ta", "Ta", "Ta", "Ta", "Ta", "Ta", "Ta", "Ta", "Ta", "Ta", "Ta", "Ta", "K", "K", "K", "Na", "Na", "Na", "K", "K", "K", "K", "Na", "Na", "Na"], "cell": [[5.524, 0.0, 0.0], [0.0, 5.524, 0.0], [0.0149, -0.00013, 47.888068]], "positions": [[1.143087, 1.652371, 47.70893], [1.024531, 1.644483, 7.632798], [0.9821, 1.67102, 15.64497], [3.914745, 1.078489, 8.403425], [3.855385, 1.036646, 16.351991], [1.618985, 4.360631, 47.83091], [1.620091, 4.445511, 7.565863], [1.619866, 4.461254, 15.557751], [4.510305, 3.879517, 8.336489], [4.499714, 3.889548, 16.298833], [0.448416, 0.179341, 1.960284], [0.546018, 0.125727, 9.936471], [0.517607, 0.191059, 17.876225], [2.306156, 2.88224, 2.019483], [2.229527, 2.887727, 10.025139], [2.283471, 2.785752, 17.965411], [1.15989, 1.692872, 4.407516], [1.155454, 1.683511, 12.395747], [1.061374, 1.671584, 20.156365], [3.794444, 1.122527, 3.674664], [3.78924, 1.117517, 11.62512], [3.785716, 1.112143, 19.541162], [1.774736, 4.430132, 4.250355], [1.751014, 4.406483, 12.328811], [1.485844, 4.188965, 20.191503], [4.377573, 3.838569, 3.576951], [4.3848, 3.840489, 11.558185], [4.349396, 3.753336, 19.834153], [4.993091, 5.403508, 6.036677], [4.994236, 5.398273, 14.017461], [3.303815, 2.634217, 5.950712], [3.310727, 2.636273, 13.928793], [3.060023, 2.715997, 21.997027], [0.02087, -0.022698, -0.04308], [0.005418, 0.0, 7.984644], [-0.016931, -0.009515, 15.937976], [2.767418, 2.762, 7.984644], [2.79518, 2.791893, 15.959904], [-0.02912, 0.006994, 3.987523], [0.008127, 0.0, 11.976966], [-0.014943, 0.000654, 19.955556], [2.787772, 2.748049, 3.992187], [2.770127, 2.762, 11.976966], [2.7132, 2.707198, 19.96239], [2.722921, 5.234374, 2.060413], [2.811294, 5.309842, 10.023086], [2.793428, 5.394802, 17.949288], [5.463305, 2.529693, 1.883563], [5.488251, 2.547842, 9.938524], [5.598496, 2.491627, 17.950207], [2.729801, 0.223764, 5.916344], [2.72896, 0.214158, 13.930846], [0.045074, 2.966977, 6.029217], [0.052004, 2.976158, 14.015407], [0.018731, 3.049801, 21.636262], [1.310847, 1.452173, 23.874547], [1.240907, 1.535943, 31.93111], [1.240907, 1.542549, 39.892889], [4.066083, 1.23502, 24.091281], [4.030601, 1.253652, 31.930863], [4.031445, 1.261852, 39.93636], [3.978584, 1.26747, 48.256768], [1.518309, 4.207664, 23.866195], [1.523199, 4.270247, 31.931063], [1.530461, 4.271113, 39.895014], [4.334422, 3.952542, 24.154399], [4.312892, 3.987956, 31.930816], [4.306067, 3.988193, 39.937794], [4.335883, 3.982977, 48.225525], [0.116577, -0.024676, 25.983143], [0.014735, -6e-05, 33.925601], [0.074356, -0.010927, 41.912418], [2.653478, 2.739151, 25.970451], [2.777096, 2.76194, 33.925601], [2.704017, 2.759869, 41.906977], [1.522068, 1.235462, 28.002878], [1.523198, 1.253632, 35.920139], [1.513312, 1.292433, 43.992122], [4.305028, 1.510262, 27.903988], [4.312892, 1.535923, 35.920387], [4.305474, 1.51517, 43.830564], [1.242561, 3.97575, 28.017146], [1.240907, 3.987936, 35.920092], [1.299243, 4.014796, 43.999146], [4.044916, 4.239838, 27.91963], [4.030601, 4.270228, 35.920339], [4.067246, 4.243247, 43.836689], [-0.184029, -0.162778, 22.038164], [-0.009539, 0.004063, 29.949462], [0.015064, -8e-05, 37.914877], [-0.106409, -0.029354, 45.905507], [2.813111, 2.750799, 29.946504], [2.776702, 2.76192, 37.914877], [3.016774, 2.762112, 45.914585], [0.00901, 0.023623, 24.018916], [0.0149, -5e-05, 31.930963], [0.022121, -0.000504, 39.951206], [2.810118, 2.776025, 23.953967], [2.7769, 2.76195, 31.930963], [2.774239, 2.761955, 39.873144], [2.692468, 2.75654, -0.102846], [0.015773, -0.012405, 27.971974], [0.0149, -7e-05, 35.920239], [0.022137, -0.001638, 43.996467], [2.763893, 2.745421, 27.942481], [2.7769, 2.76193, 35.920239], [2.798472, 2.763822, 43.829922], [2.779467, -0.021137, 25.976761], [2.776863, -6e-05, 33.925601], [2.784767, 0.004972, 41.915624], [0.037131, 2.778121, 26.006658], [0.01485, 2.76194, 33.925601], [0.034732, 2.765728, 41.891168], [2.730803, 0.069426, 21.920054], [2.77993, -0.015208, 29.945573], [2.776935, -8e-05, 37.914877], [2.792149, 0.020873, 45.90866], [-0.004365, 2.748841, 29.950857], [0.01495, 2.76192, 37.914877], [-0.01636, 2.768722, 45.819773]]}}, "run_times": ["r²SCAN relaxation of a strained layer in the DFT code, 4 runs (20 atoms): 28 to 69 s each on 16 vCPUs (AMD EPYC, Intel Xeon).", "r²SCAN bands and permittivity of a strained layer in the DFT code, 2 runs (20 atoms): 89 to 121 s each on 16 vCPUs (AMD EPYC, Intel Xeon).", "r²SCAN, HSE06, dielectric-dependent hybrid and spin–orbit levels of a strained layer in the DFT code, 2 runs (20 atoms): 97 to 134 s each on 16 vCPUs (AMD EPYC, Intel Xeon).", "r²SCAN relaxation of the superlattice (120 atoms): 333 s on 16 vCPUs (AMD EPYC)."]}